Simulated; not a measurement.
{"formula": "Sr3Pt2In3", "space_group": "C2/m", "property": "electric field gradients and quadrupole couplings", "method": {"name": "r²SCAN", "program": "dft", "known_error": "These runs use's own PAW data, which differ from the ground state's."}, "notes": ["The gradients are for atoms at rest. Vzz is the tensor's principal value of largest size. A coupling is the size of eQVzz/h, for the isotope's tabulated quadrupole moment Q (Stone, IAEA, INDC(NDS)-0833, 2021). A site's number counts its element's sites in the structure's order.", "Spin–orbit coupling is left out, which can move the gradients at and beside Pt and In. In our tests it moved some heavy elements' by next to nothing, and Bi's in Bi₂Se₃ by over half.", "We haven't compared a gradient at Pt with measurement, so the known error doesn't cover it."], "caution": "Some of these results are doubtful; see the notes after them.", "values": {"sites": {"Sr1": {"Vzz_1e21_V_per_m2": 2.45, "asymmetry": 0.32, "isotope": "87Sr", "quadrupole_coupling_size_MHz": 18.1, "highest_NQR_line_MHz": 2.99}, "Sr2": {"Vzz_1e21_V_per_m2": -6.36, "asymmetry": 0.16, "isotope": "87Sr", "quadrupole_coupling_size_MHz": 46.9, "highest_NQR_line_MHz": 7.8}, "Pt": {"Vzz_1e21_V_per_m2": 30.8, "asymmetry": 0.23, "Vzz_axis": "towards a neighbouring Sr"}, "In1": {"Vzz_1e21_V_per_m2": -3.98, "asymmetry": 0.84, "isotope": "115In", "quadrupole_coupling_size_MHz": 74.4, "highest_NQR_line_MHz": 11.6}, "In2": {"Vzz_1e21_V_per_m2": 15.2, "asymmetry": 0.68, "isotope": "115In", "quadrupole_coupling_size_MHz": 284, "highest_NQR_line_MHz": 45.5}}}, "structure": {"cell": {"a": 17.959, "b": 4.574, "c": 5.676, "beta": 101.24}, "sites": [["Sr", "2a", 0, 0, 0], ["Sr", "4i", 0.1625, 0, 0.5776], ["Pt", "4i", 0.22, 0, 0.1012], ["In", "2d", 0, 0.5, 0.5], ["In", "4i", 0.3586, 0, 0.9316]], "relaxed_in": "r²SCAN", "starting_structure": "a calculated one from the Alexandria database"}, "ground_state": {"method": "r²SCAN", "program": "dft", "energy_above_hull_meV_per_atom": 67, "magnetic_order": "none"}, "notes_on_the_results": {"notes": ["By Löwdin's projections in the DFT code, Pt's d orbitals hold 9.13 electrons, and dxy + dx²−y² − (dxz + dyz)/2 − dz² is −0.11, with z along the axis of Vzz. These counts move charge from anions to cations, so they compare only between sites with like neighbours, and to about 0.03 electron. A positive imbalance makes Vzz more positive, but uneven p orbitals, which aren't counted, often outweigh it.", "The gradient at Pt is what is left of large parts that cancel.", "At Sr1, Sr2, In1 and In2, a coarser mesh of k-points may change the gradient by up to a quarter, or by 0.04 × 10²¹ V/m² where it is small.", "Where the asymmetry is near 1, Vzz's sign and axis say little."]}, "run_times": {"this_property": ["r²SCAN single point with electric field gradients (8 atoms, 1,875 k-points): 18 s on 16 vCPUs (AMD EPYC).", "r²SCAN single point with electric field gradients on a coarser k-mesh as a check (8 atoms, 972 k-points): 51 s on 4 vCPUs (Intel Xeon).", "r²SCAN single point (8 atoms, 405 k-points): 19 s on 16 vCPUs (Intel Xeon).", "Together these used 13 vCPU-minutes."]}}